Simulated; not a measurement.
{"formula": "FeRh5Al4", "space_group": "P4/mmm", "property": "magnetic ground state among collinear orders", "method": {"name": "r²SCAN", "program": "dft", "known_error": "On metals of V to Ni other than oxides and halides in our tests, it told rightly whether a magnet has a net moment or is an antiferromagnet in 82 of 96, made strong magnets' net moments 14% too large on average, and gave moments to 13 of 22 that have no magnetic order. Its competing phases and elements may have used any of our builds. Put on one zero, their energies agreed within 0.13 meV per atom in nine of ten, but about one magnetic run in fifty ended in another state."}, "notes": ["The moments are spins alone, and a site's is that within a sphere whose radius is about 0.4 of its atom's shortest bond.", "A label such as Rh2 counts that element's sites, in the structure's order.", "Moments that are too large can reverse the polarisation's sign, as they do in iron.", "r²SCAN puts the magnetic metals Cr, Fe and Co too low in energy beside many of their compounds, so one that has been made can seem unstable, most of all where that element is among its competing phases.", "In our tests r²SCAN made most magnetic metals' net moments too large, a few by over half. A weak moment can be several times too large, and even a large one may not be real."], "caution": "Some of these results are doubtful; see the notes after them.", "values": {"magnetic_order": "ferromagnetic", "kind_of_order_is_decided_in_this_method": true, "net_moment_μB_per_formula_unit": 4.33, "magnetisation_T": 0.38, "site_moments_μB": {"Fe": 3.42, "Rh2": 0.52}, "spin_polarisation_at_fermi_level_percent": -28, "list_of_orders": [{"order": "parallel spins", "energy_meV_per_magnetic_atom": 0}, {"order": "spins opposed in none of the Fe–Fe pairs at 2.98 Å and all at 14.93 Å", "energy_meV_per_magnetic_atom": 3.3}, {"order": "spins opposed in all of the Fe–Fe pairs at 2.98 Å and all at 14.93 Å", "energy_meV_per_magnetic_atom": 90}, {"order": "spins opposed in all of the Fe–Fe pairs at 2.98 Å and none at 14.93 Å", "energy_meV_per_magnetic_atom": 94}]}, "structure": {"cell": {"a": 2.976, "c": 14.947}, "sites": [["Fe", "1a", 0, 0, 0], ["Rh", "1d", 0.5, 0.5, 0.5], ["Rh", "2h", 0.5, 0.5, 0.102], ["Rh", "2h", 0.5, 0.5, 0.3013], ["Al", "2g", 0, 0, 0.1997], ["Al", "2g", 0, 0, 0.4]], "relaxed_in": "r²SCAN", "starting_structure": "a calculated one from the Alexandria database"}, "ground_state": {"method": "r²SCAN", "program": "dft", "energy_above_hull_meV_per_atom": 10}, "notes_on_the_results": {"notes": ["By their coarse meshes of k-points, the list's energies can be several meV off.", "The polarisation is averaged over about 0.1 eV, and is negative since it favours the minority spin.", "This is the lowest state found from ten collinear starts. The list's distances and energies, per Fe, are from rougher runs with fewer k-points, on the structure relaxed from parallel spins. With the two compared states relaxed and with the full k-points, the best other state lies 5.4 meV per Fe higher. The list leaves out further states, from +98 up."]}}